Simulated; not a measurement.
{"formula": "Zn4MnS5", "space_group": "P3m1", "property": "band gap and magnetic moments under pressure", "method": {"name": "r²SCAN, from cells of slightly less and more volume with the shape and atoms relaxed, at 0 K", "program": "dft", "known_error": "In our tests of r²SCAN on nine mostly stiff crystals without moments, the gap's dE/d ln V was on average 1.0 eV from the measured one and its dE/dP 7 meV per GPa, though a soft crystal's error per GPa can be many times that, and those tests say nothing of a magnet's slopes."}, "notes": ["The remaining notes are on the crystal's structure and ground state.", "A non-collinear magnetic order, of which none was calculated, may be lower.", "r²SCAN can choose the wrong magnetic order, or give one to a crystal that really has none."], "caution": "Some of these results are doubtful; see the notes after them.", "structure": {"cell": {"a": 3.822, "c": 31.553}, "sites": [["Zn", "1a", 0, 0, 0], ["Zn", "1a", 0, 0, 0.1974], ["Zn", "1a", 0, 0, 0.3948], ["Zn", "1a", 0, 0, 0.5922], ["Zn", "1a", 0, 0, 0.7961], ["Zn", "1b", "1/3", "2/3", 0.0987], ["Zn", "1b", "1/3", "2/3", 0.2961], ["Zn", "1b", "1/3", "2/3", 0.4936], ["Mn", "1b", "1/3", "2/3", 0.6946], ["Mn", "1b", "1/3", "2/3", 0.8984], ["S", "1a", 0, 0, 0.0741], ["S", "1a", 0, 0, 0.2715], ["S", "1a", 0, 0, 0.469], ["S", "1a", 0, 0, 0.6663], ["S", "1a", 0, 0, 0.8702], ["S", "1b", "1/3", "2/3", 0.1728], ["S", "1b", "1/3", "2/3", 0.3702], ["S", "1b", "1/3", "2/3", 0.5677], ["S", "1b", "1/3", "2/3", 0.7711], ["S", "1b", "1/3", "2/3", 0.975]], "relaxed_in": "r²SCAN", "starting_structure": "a calculated one from the Materials Project"}, "values": {"gap_slope_with_pressure_meV_per_GPa": null, "gap_slope_with_log_volume_eV": null, "least_direct_gap_slope_with_log_volume_eV": -2.89, "log_moment_slope_with_log_volume": 0.18, "hydrostatic_bulk_modulus_GPa": 74.1}, "ground_state": {"method": "r²SCAN", "program": "dft", "energy_above_hull_meV_per_atom": 9, "band_gap_eV": 2.21, "magnetic_order": "antiferromagnetic"}, "notes_on_the_results": {"notes": ["With 2% less and more volume (steps of 0.02 in ln V), and the shape and atoms relaxed, in the same magnetic order, the pressure changes by +1.54 and −1.42 GPa, which is a bulk modulus of 74.1 GPa. Each 1% of volume changes a by 0.36% and c by 0.28%.", "The r²SCAN gap changes by −64 meV when squeezed and by −60 meV when stretched. Those make no single slope, as the bottom of the conduction bands moves to another k-point when squeezed. The squeezed side alone gives a dE/d ln V of 3.18 eV and the stretched side −3.01, and neither counts as a result.", "The least direct gap changes by +55 meV when squeezed and by −60 meV when stretched, so its dE/d ln V is −2.89 eV and its dE/dP is 39.0 meV per GPa.", "The integral of the spin density's size, which is 0.47 μB per atom, changes by −0.37% when squeezed and by +0.35% when stretched, so d ln m/d ln V is 0.18.", "The remaining notes are on the crystal's structure and ground state.", "In its magnetic order, a distortion strains the crystal by up to 0.2% and shifts atoms by up to 0.02 Å, which is averaged out in the structure that is given.", "Without a U, the gap in r²SCAN of a compound with moments on an open d shell can be several times too narrow."]}, "run_times": {"this_property": ["r²SCAN relaxation in a fixed cell, 7 runs (40 atoms, 48 k-points, spin-polarised): from 53 s (1 step) to 2.7 min (6 steps) on 16 vCPUs (AMD EPYC), summing to 13 min.", "r²SCAN single point with band energies, 3 runs (40 atoms, 48 k-points, spin-polarised): from 65 s (bands at 24 k-points) to 85 s (bands at 23 k-points) on 16 vCPUs (AMD EPYC), summing to 3.6 min.", "Together these used 4.5 vCPU-hours."]}}